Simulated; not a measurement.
{"formula": "RhIn5", "space_group": "Pmma", "property": "Bader charges", "method": {"name": "r²SCAN, with Bader's analysis of the density", "program": "our DFT code", "known_error": "In our tests on over 100 crystals, our DFT code's and VASP's mean charges of an element differed by 0.01 e in the median, and by about 0.3 e at most, in perchlorates, where our DFT code's match a calculation with all the electrons."}, "notes": ["Sites are numbered by element in the order of the structure's list, and are given only where an element's atoms differ by 0.05 e or more.", "A Bader charge is not an oxidation state: in a salt it's usually smaller, and in an alloy it also counts how the atoms share the space.", "Our own script averages the atoms' charges, and gives any maximum of the density on a bond between two like atoms of a non-metal or metalloid to those atoms.", "Electrons between the atoms, as in an electride, count as an atom's unless the density has a maximum there."], "values": {"mean_charges_e": {"Rh": -0.95, "In": 0.19}, "charges_of_unlike_sites_e": {"In1": 0.26, "In2": 0.25, "In3": 0.09, "In4": 0.18}, "mean_basin_volumes_Å3": {"Rh": 20.6, "In": 23.1}}, "structure": {"cell": {"a": 8.877, "b": 4.16, "c": 7.367}, "sites": [["Rh", "2e", 0.25, 0, 0.1989], ["In", "2a", 0, 0, 0], ["In", "2e", 0.25, 0, 0.5699], ["In", "2f", 0.25, 0.5, 0.9117], ["In", "4j", 0.0594, 0.5, 0.3128]], "relaxed_in": "r²SCAN", "starting_structure": "a calculated one from the Alexandria database"}, "ground_state": {"method": "r²SCAN", "program": "our DFT code", "energy_above_hull_meV_per_atom": 21, "magnetic_order": "none"}, "notes_on_the_results": {"notes": ["The remaining notes are on the crystal's structure and ground state.", "Another structure of this formula, one built by analogy with a form of RhGa₅, in space group I4/mcm, lies 8 meV per atom below the crystal."]}, "run_times": {"this_property": ["Our DFT code, r²SCAN single point with Bader charges (12 atoms, 320 k-points): 55 s on 4 vCPUs (AMD EPYC)."]}}